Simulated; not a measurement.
{"material": "amorphous SiO₂/largely crystalline HfO₂ with an oxide layer of Tm, at 3.6×10¹⁴ cations/cm²", "family": "thinner and thicker dipole layers between amorphous silica and largely crystalline hafnia", "design": {"dopant": "Tm", "codopant": null, "share": 50, "cations": 4}, "added_cations_1e14_per_cm2": {"Tm": 3.63}, "method": "Learned potentials made this structure. NEP89 quenched the two films, and PET-MAD relaxed them, and then, with every mass set to 25 u, melted the middle of the stack at 5000 K, held it at 3200 K for 4.5 ps, cooled it to 1400 K in 9 ps and then to 100 K, and relaxed it. r²SCAN in our DFT code at 500 eV (PAW, Γ point, dipole correction) then relaxed it for up to 12 steps, towards 0.12 eV/Å. Atoms tagged 0 stayed where the potentials put them, and those tagged 2 moved as one body. The undoped stacks' and crystalline oxides' values were calculated beforehand in our DFT code, with the same PAW files. A threshold shift is the vacuum step of a blank, which is the same stack with a layer of HfO₂, less this stack's. The learned potential is poor for open 4f shells, so it melted Lu in place of Tm, and only the DFT relaxation tells the two apart. There Tm is trivalent, with its 4f electrons held in the core, so their levels are left out of the gap. The blank's layer has as many cations as this one. What HSE06 adds to the blank is taken from a blank with eight. No cell was tested for whether bonds still join the silica to the hafnia.", "check_against_measurements": "At this dose the method failed its check. With La, Al and Y, mean shifts from the blank were 0.165 V off, where predicting no shift gives 0.166, though the three came out in the measured order. From the stack with no layer, which wasn't the check's zero, they were 0.05 V off. The measured values were interpolated or scaled from other doses, and the other elements and quantities are unchecked at this one. No measured shift was compared for Tm.", "limits": "There is no silicon channel, gate metal or fixed charge, and the layer was put at the interface by hand. The potentials have no explicit long-range electrostatics. PET-MAD's energies favour large dipoles more than r²SCAN's do, so it probably exaggerates differences between layers. The slab's free faces can set its gap. The melt's height is fixed by an assumed volume for each oxide, which the added thickness mostly repeats.", "note": "This is one small glass. Its step scatters from glass to glass by 0.6 to 1.2 V, depending on the layer, so only the mean of many is a prediction. A state's shares are as our DFT code divides it among the atoms, and another division would give other shares.", "caution": "Some of these results are doubtful; see the notes after them.", "zero_of_the_shifts": "The blank only adds HfO₂ to HfO₂, which should shift nothing, yet its vacuum step lies 0.21 ± 0.05 V from that of the stack with no layer, for an unknown cause. So the zero of these shifts is unsure by about that much, and those from the blank were mostly more negative than the measured ones. This layer's mean shift is negative from the blank and positive from the stack with no layer, so the calculation doesn't show which way it moves a threshold.", "threshold_shift_of_all_cells_V": {"mean": -0.012, "standard_error": 0.068, "cells": 128, "mean_from_the_stack_with_no_layer": 0.201}, "r2SCAN": {"vacuum_step_hafnia_less_silica_eV": -1.73, "slab_gap_eV": 4.031, "highest_filled_state_shares": {"O": 0.95, "Si": 0.0, "Hf": 0.04, "Tm": 0.01}, "lowest_empty_state_shares": {"O": 0.45, "Si": 0.0, "Hf": 0.55, "Tm": 0.0}, "threshold_shift_V": -0.745, "largest_force_left_eV_per_angstrom": 0.082, "dopants": {"Tm": {"effective_coordination_number": 5.09, "oxygen_bond_angstrom": 2.198, "share_of_its_oxygens_on_Si": 0.39, "share_of_its_oxygens_on_Hf": 0.72}}, "Si_O_Si_bridges": 43, "oxygens_on_one_Si": 10, "O_O_bonds": 0}, "structure_from_the_learned_potentials": {"cell_angstrom": [10.5, 10.5, 28.0], "elements": "O O O O O O Si Si Si O O O Si O Si Si Si Si O O O O O Si O O O Si O O Si O O O Si O O O Si O O Si O O O O O Si Si O Si O O O O O Si O O Si O Si O Si Si Si O O Si O O O O Hf Hf O Hf Hf O O Hf O O O Hf O O O O O O O Hf O Hf O O O O O Hf Hf O O O Hf Hf Hf O Hf O Hf O O O Hf O Hf O O O O O Hf O O O O O Hf O O Hf O Hf O O O Hf O O Hf Hf O O O Tm Tm O Tm O O Tm O", "tags": "1100110000001101000110000111010110110110110000010000101110000101010101111222211212222121212221212122212221121111211212122121111222121111111122121111111111", "positions_angstrom": [[10.259, 5.619, 12.702], [2.747, 4.562, 10.272], [2.245, 6.961, 6.197], [9.739, 0.756, 5.411], [0.487, 0.408, 12.3], [6.813, 10.044, 10.571], [4.377, 3.445, 6.979], [8.325, 4.834, 6.759], [2.793, 5.748, 7.126], [3.972, 4.904, 6.346], [1.731, 2.239, 9.049], [9.006, 8.667, 5.738], [4.641, 7.835, 14.918], [4.225, 8.113, 13.368], [6.05, 4.673, 8.987], [7.151, 0.263, 11.993], [5.438, 9.182, 6.815], [8.047, 7.608, 6.536], [8.058, 1.578, 7.182], [2.079, 2.441, 11.734], [3.468, 7.019, 11.01], [2.16, 9.079, 7.948], [0.265, 2.458, 6.987], [9.608, 6.411, 8.77], [4.755, 3.789, 8.539], [7.077, 3.802, 9.884], [2.012, 6.801, 13.137], [0.781, 9.463, 11.669], [3.973, 8.956, 6.14], [8.264, 4.219, 12.052], [6.451, 1.424, 7.059], [7.694, 1.751, 11.599], [0.108, 8.36, 17.456], [10.213, 9.863, 7.618], [9.623, 4.887, 11.419], [0.174, 3.854, 10.693], [1.187, 9.284, 5.54], [5.329, 5.785, 9.898], [1.208, 1.673, 13.024], [9.506, 5.06, 7.872], [9.323, 6.037, 10.307], [0.408, 6.975, 13.298], [5.422, 9.258, 8.458], [1.712, 4.614, 7.598], [3.032, 2.526, 6.865], [6.487, 8.022, 6.409], [5.645, 2.652, 6.347], [3.688, 5.888, 9.905], [9.346, 2.083, 6.321], [3.34, 6.514, 8.438], [2.411, 8.58, 6.412], [6.914, 4.845, 7.606], [5.785, 0.371, 12.927], [8.411, 7.38, 8.145], [0.51, 9.482, 10.08], [8.038, 10.076, 13.17], [1.679, 3.3, 10.384], [0.404, 7.352, 8.541], [8.251, 6.157, 5.822], [1.647, 2.975, 7.62], [6.047, 0.08, 6.256], [3.035, 7.76, 12.353], [5.942, 1.275, 8.592], [7.062, 3.242, 11.413], [10.173, 9.781, 5.997], [5.582, 10.484, 9.54], [8.738, 3.546, 5.838], [4.361, 0.468, 10.454], [0.667, 8.96, 8.562], [5.546, 3.258, 11.95], [10.458, 8.26, 12.393], [2.615, 1.21, 13.808], [2.078, 9.472, 18.967], [2.195, 4.536, 21.057], [9.192, 4.53, 21.063], [0.443, 0.395, 20.765], [0.448, 7.12, 22.158], [4.078, 8.913, 18.246], [7.78, 1.284, 15.672], [7.446, 5.645, 20.778], [6.78, 10.231, 14.756], [7.446, 0.396, 20.772], [5.698, 5.976, 22.589], [0.428, 3.116, 20.574], [3.944, 1.867, 22.158], [9.237, 4.322, 19.021], [2.193, 0.727, 22.575], [0.136, 2.531, 13.794], [5.692, 3.164, 22.542], [4.009, 3.246, 16.825], [2.203, 8.42, 22.521], [3.962, 8.369, 20.57], [0.439, 1.868, 22.157], [1.273, 0.169, 16.169], [3.953, 7.122, 22.158], [0.118, 7.133, 14.857], [9.199, 8.417, 22.535], [7.329, 9.69, 16.822], [2.199, 5.98, 22.581], [2.187, 3.166, 22.524], [5.698, 9.781, 21.054], [0.489, 3.526, 18.26], [9.195, 0.722, 22.583], [3.948, 0.396, 20.763], [5.703, 8.418, 22.533], [5.928, 2.732, 16.151], [3.707, 2.312, 18.552], [5.698, 4.531, 21.066], [3.847, 8.9, 15.916], [1.126, 7.454, 18.776], [10.441, 4.093, 16.377], [3.178, 0.314, 15.646], [5.69, 0.721, 22.581], [5.134, 0.972, 15.296], [2.442, 4.158, 18.862], [7.442, 1.868, 22.165], [5.797, 9.682, 19.012], [9.194, 9.781, 21.056], [5.939, 1.791, 18.072], [9.201, 5.974, 22.587], [3.952, 3.117, 20.577], [2.97, 7.183, 18.112], [3.95, 5.644, 20.773], [7.298, 8.379, 18.324], [0.605, 5.751, 17.994], [6.733, 3.501, 14.481], [7.802, 3.152, 17.124], [9.186, 3.165, 22.541], [7.44, 3.114, 20.58], [2.196, 9.785, 21.05], [5.54, 7.438, 17.916], [0.445, 5.642, 20.772], [9.894, 6.175, 16.407], [9.786, 1.68, 17.883], [7.823, 1.031, 17.783], [8.94, 9.93, 18.863], [3.734, 0.406, 17.578], [6.238, 8.18, 14.87], [0.528, 0.06, 17.953], [5.574, 4.601, 19.012], [0.442, 8.367, 20.572], [7.451, 7.121, 22.164], [7.408, 4.754, 18.244], [7.452, 8.366, 20.575], [8.526, 5.37, 15.194], [2.354, 9.172, 11.968], [6.537, 5.562, 14.709], [4.211, 5.516, 17.524], [6.11, 4.889, 16.607], [8.99, 3.196, 15.023], [1.742, 1.76, 18.437], [4.425, 6.308, 15.34], [4.235, 1.622, 12.138], [8.238, 6.615, 17.723]]}, "structure_after_r2SCAN": {"cell_angstrom": [10.5, 10.5, 28.0], "elements": "O O O O O O Si Si Si O O O Si O Si Si Si Si O O O O O Si O O O Si O O Si O O O Si O O O Si O O Si O O O O O Si Si O Si O O O O O Si O O Si O Si O Si Si Si O O Si O O O O Hf Hf O Hf Hf O O Hf O O O Hf O O O O O O O Hf O Hf O O O O O Hf Hf O O O Hf Hf Hf O Hf O Hf O O O Hf O Hf O O O O O Hf O O O O O Hf O O Hf O Hf O O O Hf O O Hf Hf O O O Tm Tm O Tm O O Tm O", "tags": "1100110000001101000110000111010110110110110000010000101110000101010101111222211212222121212221212122212221121111211212122121111222121111111122121111111111", "positions_angstrom": [[10.372, 5.652, 12.679], [2.798, 4.578, 10.27], [2.245, 6.961, 6.197], [9.739, 0.756, 5.411], [0.561, 0.444, 12.284], [6.935, 10.039, 10.473], [4.377, 3.445, 6.979], [8.325, 4.834, 6.759], [2.793, 5.748, 7.126], [3.972, 4.904, 6.346], [1.731, 2.239, 9.049], [9.006, 8.667, 5.738], [4.812, 7.889, 14.791], [4.331, 8.221, 13.274], [6.05, 4.673, 8.987], [7.323, 0.265, 11.872], [5.438, 9.182, 6.815], [8.047, 7.608, 6.536], [8.058, 1.578, 7.182], [2.188, 2.437, 11.685], [3.525, 7.061, 10.973], [2.16, 9.079, 7.948], [0.265, 2.458, 6.987], [9.608, 6.411, 8.77], [4.755, 3.789, 8.539], [7.123, 3.836, 9.864], [2.121, 6.875, 13.102], [0.832, 9.504, 11.635], [3.973, 8.956, 6.14], [8.374, 4.22, 12.033], [6.451, 1.424, 7.059], [7.845, 1.76, 11.476], [0.31, 8.383, 17.381], [10.213, 9.863, 7.618], [9.72, 4.91, 11.409], [0.251, 3.872, 10.685], [1.187, 9.284, 5.54], [5.357, 5.799, 9.889], [1.342, 1.688, 12.972], [9.506, 5.06, 7.872], [9.36, 6.051, 10.313], [0.518, 7.022, 13.252], [5.422, 9.258, 8.458], [1.712, 4.614, 7.598], [3.032, 2.526, 6.865], [6.487, 8.022, 6.409], [5.645, 2.652, 6.347], [3.718, 5.908, 9.895], [9.346, 2.083, 6.321], [3.34, 6.514, 8.438], [2.411, 8.58, 6.412], [6.914, 4.845, 7.606], [5.984, 0.39, 12.83], [8.411, 7.38, 8.145], [0.503, 9.519, 10.06], [8.228, 10.074, 13.034], [1.746, 3.309, 10.367], [0.404, 7.352, 8.541], [8.251, 6.157, 5.822], [1.647, 2.975, 7.62], [6.047, 0.08, 6.256], [3.119, 7.84, 12.294], [5.942, 1.275, 8.592], [7.182, 3.243, 11.373], [10.173, 9.781, 5.997], [5.639, 10.469, 9.528], [8.738, 3.546, 5.838], [4.446, 0.418, 10.485], [0.667, 8.96, 8.562], [5.682, 3.238, 11.938], [10.53, 8.29, 12.354], [2.737, 1.219, 13.757], [2.312, 9.515, 18.84], [2.435, 4.586, 20.916], [9.432, 4.58, 20.922], [0.683, 0.445, 20.624], [0.688, 7.17, 22.017], [4.314, 8.95, 18.128], [7.951, 1.332, 15.532], [7.686, 5.695, 20.637], [6.994, 10.259, 14.627], [7.686, 0.446, 20.631], [5.937, 6.026, 22.448], [0.667, 3.166, 20.433], [4.184, 1.917, 22.017], [9.459, 4.371, 18.876], [2.433, 0.777, 22.434], [0.318, 2.605, 13.73], [5.932, 3.214, 22.402], [4.21, 3.261, 16.675], [2.443, 8.47, 22.38], [4.202, 8.419, 20.429], [0.679, 1.918, 22.016], [1.485, 0.156, 16.075], [4.193, 7.172, 22.016], [0.245, 7.223, 14.805], [9.439, 8.467, 22.394], [7.573, 9.72, 16.677], [2.439, 6.03, 22.44], [2.426, 3.216, 22.383], [5.938, 9.832, 20.912], [0.713, 3.566, 18.12], [9.435, 0.772, 22.442], [4.188, 0.446, 20.622], [5.943, 8.468, 22.392], [6.132, 2.76, 16.003], [3.938, 2.354, 18.424], [5.938, 4.581, 20.925], [4.051, 8.943, 15.817], [1.37, 7.482, 18.658], [10.662, 4.142, 16.255], [3.383, 0.352, 15.573], [5.93, 0.771, 22.44], [5.317, 1.006, 15.148], [2.701, 4.206, 18.713], [7.682, 1.918, 22.024], [6.042, 9.735, 18.874], [9.434, 9.831, 20.915], [6.154, 1.844, 17.933], [9.441, 6.024, 22.446], [4.192, 3.167, 20.436], [3.201, 7.233, 17.966], [4.19, 5.694, 20.632], [7.525, 8.424, 18.187], [0.852, 5.778, 17.889], [6.932, 3.556, 14.362], [8.013, 3.183, 16.99], [9.426, 3.215, 22.4], [7.68, 3.165, 20.439], [2.436, 9.836, 20.909], [5.771, 7.486, 17.772], [0.684, 5.692, 20.631], [10.099, 6.21, 16.342], [10.007, 1.732, 17.714], [8.041, 1.072, 17.644], [9.169, 9.986, 18.732], [3.967, 0.444, 17.479], [6.407, 8.217, 14.719], [0.74, 0.096, 17.848], [5.795, 4.641, 18.879], [0.682, 8.417, 20.431], [7.69, 7.172, 22.024], [7.615, 4.786, 18.094], [7.692, 8.416, 20.434], [8.713, 5.42, 15.141], [2.414, 9.228, 11.887], [6.747, 5.63, 14.573], [4.41, 5.538, 17.38], [6.311, 4.923, 16.477], [9.171, 3.247, 14.94], [1.966, 1.803, 18.308], [4.617, 6.357, 15.204], [4.36, 1.612, 12.145], [8.449, 6.657, 17.629]]}, "notes_on_the_results": {"known_limit": "Where our DFT code holds a lanthanide's 4f shell in the core, it uses pslibrary's PAW files with an added f projector. That projector was set by agreement with VASP, so a repeat in VASP isn't wholly independent. "}, "run_times": ["melt and quench of 2 cells with the learned potential PET-MAD, 64 runs (154 atoms): 1,906 to 5,126 s each on 4 vCPUs (AMD EPYC, Intel Xeon).", "r²SCAN relaxation in our DFT code, 128 runs (154 atoms): 114 to 823 s each on 16 vCPUs (AMD EPYC, Intel Xeon).", "HSE06 single point in our DFT code, 4 runs (154 atoms): 477 to 564 s each on 16 vCPUs (AMD EPYC)."]}